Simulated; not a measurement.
{"formula": "YPt2GeSi", "space_group": "P4/nmm", "property": "optical response and colour of a metal", "method": {"name": "r²SCAN", "program": "dft", "known_error": "In our tests on 21 metals, its reflectance near 633 nm missed the measured one by 4 percentage points in the median, but by 19 to 28 in copper, TiN and AuAl₂, and in an earlier test by 38 in VN."}, "notes": ["The spectrum is that of independent particles, without local fields or spin–orbit coupling. The free electrons' damping isn't calculated, but taken as 0.1 eV. The transitions between bands are smeared by 0.1 eV, and their lifetimes, which would smooth peaks and dips, are left out.", "A reflectance is a flat surface's at normal incidence, and the colour is that of its mirror reflection in daylight. They and ε are means over polarisations. The film is free-standing and has that mean ε, and the sunlight is AM1.5G. The sphere is far smaller than the wavelength, and a value for a range is a mean over photon energy.", "The lowest plasmon is taken as the first energy at which ε₁ rises through zero with an ε₂ under 2, or under 5 if that zero is sharp. The strongest peak of energy loss can lie far higher. Over 8 eV ε₁ often grazes zero, so the plasmon can be many eV wide, and another zero could have counted. Its energy hasn't been tested against measurement."], "values": {"unscreened_plasma_energy_of_free_electrons_eV": 4.89, "least_unscreened_plasma_energy_over_polarisations_eV": 3.36, "polarisation_of_plasmon_and_onset": "across c", "lowest_plasmon_eV": 18.0, "interband_onset_eV": null, "reflectance_percent": {"450 nm": 40, "550 nm": 50, "633 nm": 56, "650 nm": 57}, "permittivity_at_633_nm": {"ε1": -4.8, "ε2": 14}, "interband_ε2": {"0.5 eV": 55, "0.75 eV": 35, "1 eV": 29, "1.25 eV": 22, "1.5 eV": 18, "2 eV": 13, "3 eV": 9.5, "5 eV": 8.5}, "plasmonic_quality_−ε1/ε2_at_633_nm": 0.35, "colour_CIELAB": {"L*": 76, "a*": 3, "b*": 12, "C*": 12}, "sunlight_absorbed_by_an_opaque_piece_percent": 41, "daylight_through_a_10_nm_film_percent": 37, "width_of_hyperbolic_range_eV": 0.0, "absorption_of_a_small_sphere_in_water_um2_per_um3": {"400 to 700 nm": 22, "700 to 1350 nm": 6.3}, "mean_interband_ε2_from_800_to_2500_nm": 30}, "structure": {"origin_choice": 2, "cell": {"a": 4.208, "c": 10.049}, "sites": [["Y", "2c", 0.25, 0.25, 0.2463], ["Pt", "2a", 0.75, 0.25, 0], ["Pt", "2c", 0.25, 0.25, 0.6391], ["Ge", "2b", 0.75, 0.25, 0.5], ["Si", "2c", 0.25, 0.25, 0.8718]], "relaxed_in": "r²SCAN", "starting_structure": "a calculated one from the Open Quantum Materials Database"}, "ground_state": {"method": "r²SCAN", "program": "dft", "energy_above_hull_meV_per_atom": 0, "magnetic_order": "none"}, "notes_on_the_results": {"notes": ["The free electrons' plasma energy is 4.89 eV (5.5 across c and 3.4 along c). The plasmon is given for light polarised across c, where the crystal conducts best. That polarisation's ε₁ first rises through zero at 2.59 eV, but with an ε₂ of 9.2 that is too damped to count as a plasmon. The lowest zero that is sharp, or has little loss, is the plasmon at 18.00 eV.", "For light polarised across c, the ε₂ of the transitions between bands is already over 1 at 0.3 eV, the lowest energy that is looked at, so no onset is given. A clear window, in which it stays under 1 just above the plasmon, is looked for only where the plasmon lies under 5 eV.", "At 633 nm, depending on the polarisation, it reflects 53% across c and 61% along c, a contrast of 8 points.", "The absorption of a small sphere of it in water has no strong, clear peak between 0.5 and 5 eV, but rises to 48 μm² per μm³ by 5 eV. The sphere's plasmon needs ε₁ near −3.5 and a small ε₂.", "From 5.24 eV to 6.45 eV, ε₁ is negative for one polarisation and positive for another, and that is the widest of several such stretches. But to count as hyperbolic it has to be larger in size than ε₂ in both, and no such range is 0.05 eV wide. Within that stretch it comes nearest at 6.12 eV, where ε is 2.0 + 7.7i across c and −1.2 + 6.9i along c."]}, "run_times": {"this_property": ["r²SCAN single point with independent-particle optics (10 atoms, 300 k-points, 75-point k-mesh for the optics, 151 bands, k·p interpolation between the k-points): 58 s on 4 vCPUs (AMD EPYC)."]}}